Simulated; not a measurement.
{"formula": "Si2(CN2)N2", "space_group": "Aea2", "property": "point defect", "of": {"defect": "interstitial N"}, "method": {"name": "HSE06 supercell at one k-point, with the atoms relaxed from where r²SCAN left them after a search in PBEsol, and corrected for its size, with r²SCAN's changes of energy in a larger supercell of 168 atoms", "program": "VASP 6.6.1, with our DFT code for the band gap and the permittivities, and pydefect 0.10.1 for the correction", "known_error": "This sort of defect wasn't checked systematically, but donors' levels deeper than 0.1 eV were 0.3 eV from measured ones on average, and anion vacancies' 0.5 eV; those tests had no larger supercell and no relaxation in the hybrid."}, "notes": ["Charges from +1 to −3 were calculated, in a supercell of 84 atoms whose images lie 10.9 Å apart. There, at one mean-value k-point, away from Γ, VASP relaxed 31 defect structures with PBEsol, and then, with r²SCAN, the best at each charge that the defect held. A relaxation stops, often at its first step in the second functional, once it is predicted to gain under 4 meV more in the first or 8 meV in the second, and that gain is counted. One that runs out of steps may have up to 50 meV left. The size correction (after Kumagai and Oba) uses a static permittivity of 4.9 to 8.8 by axis.", "Each charge's spin was chosen in PBEsol, at a k-point that splits degenerate levels, so a higher one may be the true one. Only its likeliest places were calculated, so a lower one may have been missed. Only the nearest neighbours are listed, so longer bonds may be left out.", "The remaining notes are on the crystal's structure and ground state.", "The gap in r²SCAN is typically 20 to 30% too narrow, by our tests."], "caution": "Some of these results are doubtful; see the notes after them.", "values": {"host_band_gap_eV": 5.79, "stable_charges": [1, 0, -1, -2, -3], "transition_levels": [{"charges": "+1/0", "above_valence_band_eV": 1.63, "below_conduction_band_eV": 4.16}, {"charges": "0/-1", "above_valence_band_eV": 2.27, "below_conduction_band_eV": 3.52}, {"charges": "-1/-2", "above_valence_band_eV": 3.58, "below_conduction_band_eV": 2.21}, {"charges": "-2/-3", "above_valence_band_eV": 4.63, "below_conduction_band_eV": 1.16}], "capture_of_a_carrier": {"charge_before": 0, "captures": "electron", "zero_phonon_line_eV": 3.52, "relaxation_energy_eV": 1.2, "mean_phonon_energy_meV": 135, "huang_rhys_factor": null, "classical_barrier_to_nonradiative_capture_eV": 1.12, "emission_peak_if_radiative_eV": 2.32, "emission_width_at_300_K_eV": 0.95}}, "structure": {"cell": {"a": 5.469, "b": 13.925, "c": 4.85}, "sites": [["Si", "8b", 0.0971, 0.2023, 0], ["C", "4a", 0, 0, 0.0489], ["N", "8b", 0.0286, 0.0856, 0.0551], ["N", "8b", 0.1257, 0.2281, 0.6543]], "relaxed_in": "r²SCAN", "starting_structure": "a calculated one from the Materials Project"}, "ground_state": {"method": "r²SCAN", "program": "our DFT code", "energy_above_hull_meV_per_atom": 85, "magnetic_order": "none"}, "notes_on_the_results": {"notes": ["VASP then relaxed the perfect cell and five of the defect's structures in HSE06, on the same lattice. The perfect cell's atoms moved by up to 0.02 Å, which gained 0.03 eV, and the defect's structures were given the same moves beforehand. The valence-band top is the perfect cell's highest level, moved by r²SCAN's step from its k-point to the true top. The gap of 5.79 eV is HSE06's by our DFT code on r²SCAN's structure, plus the 0.02 eV by which relaxing widened it at the cell's k-point.", "With r²SCAN, VASP also relaxed the states that are stable or nearly so in a larger supercell, of 168 atoms whose images lie 13.9 Å apart, and corrected them likewise. That changed their energies by −0.05 eV at +1, −0.02 eV at 0, −0.01 eV at −1, +0.05 eV at −2 and +0.14 eV at −3. HSE06 wasn't run in that cell, and its energies at those charges are given the same changes.", "As the Fermi level rises through the gap, the defect's charge goes from +1 to 0, then −1, then −2, then −3. (+1/0) lies 1.63 eV above the valence-band top and 4.16 eV below the conduction-band bottom. (0/−1) lies 2.27 eV above the valence-band top and 3.52 eV below the conduction-band bottom. (−1/−2) lies 3.58 eV above the valence-band top and 2.21 eV below the conduction-band bottom. (−2/−3) lies 4.63 eV above the valence-band top and 1.16 eV below the conduction-band bottom.", "Counting from the valence-band top, the study from r²SCAN's energies, in HSE06's gap of 5.77 eV on r²SCAN's structure, has (+1/0) at 1.58 eV; (0/−1) at 2.31 eV; (−1/−2) at 3.43 eV; (−2/−3) at 4.70 eV.", "At a charge of −3, it has 2 C at 1.37 Å, and one C atom has moved 0.7 Å towards it. At a charge of −2, with one unpaired electron and 65% of the atoms' spin on one N, it has 2 C at 1.40 Å. At a charge of −1, it has 1 N at 1.37 Å, and one N atom has moved 1.1 Å off its site. At a charge of 0, with one unpaired electron and 55% of the atoms' spin on one N, it has 1 N at 1.29 Å, and one N atom has moved 1.3 Å off its site. At a charge of +1, it has 1 N at 1.25 Å and 1 C at 1.34 Å.", "The defect's own relaxation in HSE06 gained 0.08 eV at +1, 0.04 eV at 0, 0.05 eV at −1, 0.02 eV at −2 and 0.02 eV at −3.", "At a charge of 0 the defect can capture an electron from the conduction-band bottom, which frees 3.52 eV. The atoms then move, by 2.5 amu^½ Å in mass-weighted distance, and give 1.20 eV to phonons, so the emission peaks at 2.32 eV. Of that relaxation, 0.26 eV is the correction for the cell's size, mostly for the ions' polarisation beyond it. The motion and its forces are only those within the cell. By the forces that set off that motion, the phonons' mean energy is 135 meV, and so the Huang–Rhys factor is 8.9. That makes the band 0.95 eV wide at half its height in the cold, and 0.95 eV at 300 K. The two states' parabolas cross 1.1 eV up, which is the classical barrier to capture without light. Any error in HSE06's gap passes into these energies. Stiff modes rule the phonons' mean energy, and far softer ones the atoms' motion, so that Huang–Rhys factor can't be trusted. In our one test, HSE06 put the emission of C in GaN 0.6 eV too low.", "In the study in r²SCAN, the last electron at a charge of −3 is bound hardly more deeply, if at all, than one that traps itself in the perfect crystal, which gains 1.38 eV with its self-interaction avoided. So it may belong or pass to the host, and that charge may not be stable. HSE06 often makes so wide a gap too narrow, by a few tenths of an eV or, in the widest, by over 2 eV, so levels may lie further from one edge or both than is given, and one just inside the true gap may be missed."]}, "run_times": {"this_property": ["Our DFT code, r²SCAN single point (14 atoms, 75 k-points): 8 s on 4 vCPUs (AMD EPYC).", "Our DFT code, HSE06 single point with band energies (14 atoms, 36 k-points, bands at 5 k-points): 26 s on 16 vCPUs (AMD EPYC).", "Our DFT code, r²SCAN single point with band energies (14 atoms, 144 k-points, bands at 4 k-points): 12 s on 4 vCPUs (AMD EPYC).", "Our DFT code, r²SCAN DFPT Γ-point phonons, permittivity and Born charges with their ground state (14 atoms, 75 k-points, 75-point k-mesh for the density and further k-points of its own for the field's response): 12 s on 16 vCPUs (AMD EPYC).", "pydefect, finite-size charge corrections, 43 runs: 1 to 3 s each on 4 vCPUs, summing to 91 s.", "Its runs, timed or not, include those on the perfect crystal, and the semilocal search for the defect's structures."]}}